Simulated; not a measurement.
{"formula": "Gd(SH)2Br", "space_group": "P2_1/m", "property": "effective masses", "method": {"name": "r²SCAN+rVV10 without spin–orbit coupling or phonons, as the bare bands' conductivity masses, averaged over each edge's carriers at 300 K", "program": "The DFT code and BoltzTraP2 26.3.1", "known_error": "We have no test on magnets, whose masses depend strongly on the functional."}, "notes": ["The layers lie in the ab plane.", "A carrier's mass is the harmonic mean over directions.", "The distance to the next band is the least at one k-point, among the states within 0.1 eV of the edge.", "A density-of-states mass is that of one band with both spins which would hold as many carriers.", "Spin–orbit coupling on its heavy atoms can change the masses markedly.", "The moments are held in their order, which a real crystal may have lost at 300 K. Another order, even of nearly the same energy, can halve or double a heavy mass.", "The remaining notes are on the crystal's structure and ground state.", "The gap in r²SCAN+rVV10 is typically 20 to 30% too narrow, by our tests.", "r²SCAN+rVV10 can choose the wrong magnetic order, or give one to a crystal that really has none."], "caution": "The crystal's structure or ground state is in some doubt; see the notes after the results.", "values": {"electron_mass_mₑ": 0.78, "electron_masses_by_direction_mₑ": {"along b": 0.46, "at 18° from a": 1.0, "at 18° from the normal to the ab plane": 1.5}, "electron_mass_within_layers_mₑ": 0.64, "electron_density_of_states_mass_mₑ": 0.54, "effective_density_of_conduction_states_at_300_K_per_cm3": 9.8e+18, "conduction_bottom_at": "Γ", "distance_to_the_next_conduction_band_of_its_spin_eV": 0.77, "distance_to_the_conduction_bottom_of_the_other_spin_eV": 0.27, "hole_mass_mₑ": 1.3, "hole_masses_by_direction_mₑ": {"along b": 0.57, "normal to the bc plane": 2.3, "along c": 6.3}, "hole_mass_within_layers_mₑ": 0.91, "hole_density_of_states_mass_mₑ": 1.2, "effective_density_of_valence_states_at_300_K_per_cm3": 3.3e+19, "valence_top_at": "Γ", "distance_to_the_next_valence_band_of_its_spin_eV": 0.16, "distance_to_the_valence_top_of_the_other_spin_eV": 0.06}, "structure": {"cell": {"a": 7.895, "b": 3.991, "c": 7.627, "beta": 103.12}, "sites": [["Gd", "2e", 0.2246, 0.25, 0.371], ["H", "2e", 0.131, 0.25, 0.8387], ["H", "2e", 0.6546, 0.25, 0.2377], ["S", "2e", 0.0432, 0.25, 0.6652], ["S", "2e", 0.6002, 0.25, 0.3926], ["Br", "2e", 0.7283, 0.25, 0.8996]], "relaxed_in": "r²SCAN+rVV10", "starting_structure": "a calculated one, made by putting other elements into a structure from the Materials Project or the Crystallography Open Database and relaxing it with the learned potential PET-OMat"}, "ground_state": {"method": "r²SCAN+rVV10", "program": "dft", "energy_above_hull_meV_per_atom": 0, "magnetic_order": "ferromagnetic", "kind_of_order_is_decided_in_this_method": false}, "notes_on_the_results": {"notes": ["The remaining notes are on the crystal's structure and ground state.", "The magnetic order is undecided, since the lowest states are too close to rank with confidence.", "The gap depends on the order: in r²SCAN+rVV10 and on the same k-points, another state, with opposed spins and no net moment, has a gap that is 0.11 eV wider."]}, "run_times": {"this_property": ["r²SCAN+rVV10 single point with band energies, 5 runs (12 atoms, 160 k-points, spin-polarised): from 7 s (bands at 260 k-points) to 41 s (bands at 320 k-points) on 16 vCPUs, summing to 2.0 min.", "BoltzTraP2, band interpolation and Boltzmann transport (12 atoms, 19 bands, 548 irreducible k-points): 11 s on 4 vCPUs (AMD EPYC).", "Together these used 33 vCPU-minutes."]}}